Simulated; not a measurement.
{"formula": "Tl2CdNp3O12", "space_group": "C2/m", "property": "relaxed structure and formation energy", "method": {"name": "r²SCAN+U (U = 1 eV on Np)", "program": "dft", "known_error": "On 18 oxides and halides of Np and Pu in our tests, each left out of the fit of its elements' energies, it missed measured formation enthalpies by 0.04 eV per atom on average, but, partly against estimated enthalpies, it put some halides 0.05 to 0.27 too low."}, "notes": ["DFT took every step of the relaxation. No distortion of lower symmetry was looked for, except any that an order of spins or orbitals brings, so the crystal may be unstable against one.", "The values with spin–orbit coupling rest on a further run, with no atom moved and the spins started along c. All the others leave it out.", "The hull is built from a list of measured and predicted phases of these elements, in the same method. Most of those were relaxed by a learned potential and then loosely by DFT, which in a few left the potential's cell as it was.", "The energies of the metals with a U, and of O₂, F₂ and Cl₂, each have a shift that is fitted to measured formation enthalpies.", "A label such as Np1 counts that element's sites, in the structure's order.", "The formation energy is relative to hcp Tl, hcp Cd, Np's fitted energy and O₂'s fitted energy.", "Our list of phases has no other structure of this formula, so none was compared.", "The moments on neptunium are the spins alone, without the orbital moment, which opposes the spin and is usually as large or larger. The real moments on neptunium, and their order, may be quite different, or they may vanish.", "Neptunium has no stable isotope, so this crystal is radioactive.", "The formation energy isn't corrected for spin–orbit coupling.", "In our tests on NpO₂ and PuO₂, the gap in r²SCAN+U was 0.9 to 1.4 eV too narrow (against the measured gaps in McCleskey et al., J. Appl. Phys. 113, 013515, 2013).", "With spin–orbit coupling a gap in r²SCAN+U is usually too narrow, so it needn't be nearer the real one than the gap without.", "r²SCAN+U can choose the wrong magnetic order, or give one to a crystal that really has none.", "With a U, an order of the f orbitals can distort a crystal far more than it really does."], "caution": "Some of these results are doubtful; see the notes after them.", "structure": {"cell": {"a": 13.019, "b": 8.045, "c": 7.577, "beta": 121.66}, "sites": [["Tl", "4i", 0.3254, 0, 0.654], ["Cd", "2a", 0, 0, 0], ["Np", "2c", 0, 0, 0.5], ["Np", "4e", 0.25, 0.25, 0], ["O", "4i", 0.0728, 0, 0.342], ["O", "4i", 0.3069, 0, 0.0572], ["O", "8j", 0.1295, 0.187, 0.6964], ["O", "8j", 0.1349, 0.2078, 0.071]], "relaxed_in": "r²SCAN+U (U = 1 eV on Np)", "before_relaxation": {"source": "a calculated one from the Alexandria database", "space_group": "R-3m", "cell": {"a": 8.033, "c": 18.557}, "sites": [["Tl", "6c", 0, 0, 0.338], ["Cd", "3a", 0, 0, 0], ["Np", "9d", 0.5, 0, 0.5], ["O", "18h", 0.1237, 0.8763, 0.1831], ["O", "18h", 0.1413, 0.8587, 0.9343]]}}, "values": {"formation_energy_eV_per_atom": -2.18, "energy_above_hull_meV_per_atom": 125, "band_gap_eV": 1.49, "gap_is_direct": false, "least_direct_gap_eV": 1.52, "density_g_per_cm3": 7.0, "volume_Å3_per_atom": 18.76, "magnetic_order": "ferromagnetic", "kind_of_order_is_decided_in_this_method": false, "net_moment_μB_per_formula_unit": 1.0, "band_gap_with_spin_orbit_eV": 1.02, "dimensions_of_bonding": 3, "is_polar": false, "nearest_neighbours_Å": {"Np–O": 1.87, "Cd–O": 2.24, "Tl–O": 2.87}, "neighbours": {"Tl": "6 O at 2.87 to 3.19 Å", "Cd": "6 O (2 at 2.24 and 4 at 2.28 Å) [CdO₆ octahedron, angles 85 to 95°]", "Np1": "6 O (2 at 1.88 and 4 at 2.17 Å, the nearest two 180° apart) [NpO₆ octahedron, uneven bonds]", "Np2": "6 O (2 at 1.87, 2 at 2.05 and 2 at 2.11 Å) [NpO₆ octahedron, uneven bonds]", "O1 and O4": "1 Np at 1.87 to 1.88 Å, 1 Cd at 2.24 to 2.28 Å and 1 Tl at 2.87 to 3.00 Å", "O2 and O3": "2 Np at 2.05 to 2.17 Å (143 to 145° apart) and 1 Tl at 3.12 to 3.19 Å"}, "shortest_distances_of_other_pairs_Å": {"Tl–Np": 3.76, "Cd–Np": 3.79}, "lowest_mixture_of_other_formulas": [{"formula": "Np2O5", "space_group": "C2/c", "share_of_atoms": 0.389, "formation_energy_eV_per_atom": -3.232, "structure_is_from": "the Materials Project"}, {"formula": "CdNpO4", "space_group": "Cmmm", "share_of_atoms": 0.333, "formation_energy_eV_per_atom": -2.417, "structure_is_by_analogy": true}, {"formula": "Tl2O3", "space_group": "Ia-3", "share_of_atoms": 0.278, "formation_energy_eV_per_atom": -0.872, "structure_is_from": "the Materials Project"}], "energy_above_that_mixture_meV_per_atom": 125, "lower_form_from_a_second_start": {"space_group": "P-1", "cell": {"a": 7.602, "b": 7.674, "c": 7.713, "alpha": 63.31, "beta": 63.57, "gamma": 63.81}, "sites": [["Tl", "2i", 0.3955, 0.3304, 0.2797], ["Cd", "1a", 0, 0, 0], ["Np", "1b", 0, 0, 0.5], ["Np", "1c", 0, 0.5, 0], ["Np", "1d", 0.5, 0, 0], ["O", "2i", 0.0644, 0.6703, 0.7175], ["O", "2i", 0.0676, 0.0763, 0.6529], ["O", "2i", 0.0748, 0.659, 0.0668], ["O", "2i", 0.2854, 0.9386, 0.3322], ["O", "2i", 0.3298, 0.2961, 0.9592], ["O", "2i", 0.3341, 0.9468, 0.9125]]}}, "notes_on_the_results": {"notes": ["The crystal's relaxation began in space group R-3m with 18 atoms in the primitive cell, and didn't keep that symmetry.", "Through its 6 O, Tl shares faces with 3 Np, and corners with 3 Cd. Through its 6 O, Cd shares corners with 6 Tl and 6 Np. Through its 6 O, each Np shares faces with 2 Tl, and corners with 2 Cd and 4 Np (Np–O–Np 143 to 145°).", "Started from a learned potential's guess instead, DFT relaxes the crystal into another form, with space group P-1 and 19.07 Å³ per atom, which is 7 meV per atom lower, and which the energy above the hull doesn't count. That form is ferromagnetic, with moments of up to 0.95 μB within atomic spheres.", "Neighbours in that form: Tl has 3 O (1 at 2.68, 1 at 2.87 and 1 at 3.07 Å) [TlO₃, with angles of 57, 58 and 114°; 2 more O at 3.28 to 3.34 Å]. Cd has 6 O (2 at 2.21, 2 at 2.27 and 2 at 2.33 Å) [CdO₆ octahedron, angles 84 to 96°]. Np1 and Np2 have 6 O (4 at 1.85 to 1.94 and 2 at 2.26 to 2.30 Å) [NpO₆ octahedron, uneven bonds, angles 86 to 94°]. Np3 has 6 O (2 at 1.92, 2 at 2.02 and 2 at 2.31 Å) [NpO₆ octahedron, uneven bonds, angles 86 to 94°]. O1 and O4 have 2 Np (1 at 1.94 and 1 at 2.30 to 2.31 Å) (144 to 145° apart). O2 has 1 Np at 1.85 Å and 1 Cd at 2.33 Å. O3 has 1 Np at 1.88 Å, 1 Cd at 2.27 Å and 1 Tl at 3.07 Å. O5 has 2 Np at 2.02 and 2.26 Å (141° apart) and 1 Tl at 2.87 Å. O6 has 1 Np at 1.92 Å, 1 Cd at 2.21 Å and 1 Tl at 2.68 Å. The shortest Tl–Np distance is 3.65 Å, Cd–Np 3.80 Å and Tl–Tl 3.92 Å.", "The other values and the later notes are of the crystal, and not of that form.", "The magnetic order is undecided, since the lowest states are too close to rank with confidence. The spins lie 7.6 Å or more apart and hardly couple, so they would be paramagnetic at all but the lowest temperatures.", "Occupations of the f shells' natural orbitals, out of 1 for each spin, with U = 1 eV on Np: Np2, majority 0.53, 0.35, 0.30, 0.23, 0.22, 0.19, 0.00 and minority 0.52, 0.33, 0.30, 0.23, 0.22, 0.19, 0.00; Np1, majority 1.00, 0.53, 0.27 × 2, 0.16, 0.15, 0.09 and minority 0.45, 0.21, 0.20, 0.14, 0.13, 0.09, 0.00. These 5f orbitals are found without spin–orbit coupling, which would mix them, so the real states are combinations of them.", "The electrons with a U may settle in several states, and this is the lowest that a search found in this cell. The orbitals with a U have less symmetry than the starting structure, and the atoms were free to follow.", "The band gap is indirect, from Γ to the zone-boundary point k = (1, 0, −0.5). Both edges of the gap belong to the minority spin. The least direct gap within one spin lies at Γ. Here k is in the reciprocal axes of the conventional cell."]}, "run_times": {"relaxation_and_ground_state": ["The learned potential PET-OMat, first guess at the structure, which DFT may not use (18 atoms): 8 s on 4 vCPUs (Intel Xeon).", "r²SCAN+U single point, 23 runs (18 atoms): from 21 s to 1.9 min (both of those: 3×3×3 k-mesh, spin-polarised) on 4 vCPUs, summing to 27 min.", "r²SCAN+U single point, 31 runs (spin-polarised): from 23 s (18 atoms, 3×3×3 k-mesh, light settings) to 3.2 min (36 atoms, 72 k-points) on 16 vCPUs (Intel Xeon), summing to 34 min.", "r²SCAN+U search for the lowest filling of the orbitals, 6 runs (18 atoms, spin-polarised, light settings): from 46 s to 9.3 min (both of those: 2×2×2 k-mesh) on 4 vCPUs (Intel Xeon), summing to 34 min.", "r²SCAN+U relaxation, 5 runs (18 atoms, spin-polarised): from 50 s (3×3×3 k-mesh, 2 steps) to 4.4 min (3×3×3 k-mesh, 19 steps) on 16 vCPUs (Intel Xeon), summing to 10 min.", "r²SCAN+U relaxation, unconverged (18 atoms, 3×3×3 k-mesh, spin-polarised, 30 steps): 9.6 min on 16 vCPUs (Intel Xeon).", "r²SCAN+U single point with band energies, 3 runs (18 atoms, spin-polarised): from 25 s (24 k-points, bands at 12 k-points) to 63 s (128 k-points, bands at 76 k-points) on 16 vCPUs (Intel Xeon), summing to 2.1 min.", "r²SCAN+U+SOC single point with band energies, 2 runs (18 atoms, 24 k-points): 2.8 min (bands at 12 k-points) and 13 min (with a search for the band edges over many further k-points) on 16 vCPUs (Intel Xeon).", "Together these used 23 vCPU-hours."]}}